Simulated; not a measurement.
{"formula": "TlPb2SbO6", "space_group": "C2/c", "property": "relaxed structure and formation energy", "method": {"name": "r²SCAN", "program": "dft", "known_error": "On oxides and halides in our tests, it missed measured formation enthalpies by 0.07 eV per atom and volumes by 1% on average. Its competing phases and elements may have used any of our builds. Put on one zero, their energies agreed within 0.13 meV per atom in nine of ten, but about one magnetic run in fifty ended in another state."}, "notes": ["A learned potential took the relaxation's first steps, and DFT finished it. No distortion of lower symmetry was looked for, except any that an order of spins or orbitals brings, so the crystal may be unstable against one.", "The values with spin–orbit coupling rest on a further run, with no atom moved. All the others leave it out. In our tests on four compounds of Pb, formation energies lay 0.12 eV per atom below measured enthalpies on average without the coupling, and 0.03 below with it.", "The hull is built from a list of measured and predicted phases of these elements, in the same method. Most of those were relaxed by a learned potential and then loosely by DFT, which in a few left the potential's cell as it was.", "Without spin–orbit coupling, which lowers free atoms of Tl, Pb, Bi and Po, the cohesive energy is too high.", "A label such as O1 counts that element's sites, in the structure's order.", "The formation energy is relative to hcp Tl, fcc Pb, rhombohedral Sb and O₂ molecules.", "Our list of phases has no other structure of this formula, so none was compared.", "The gap in r²SCAN is typically 20 to 30% too narrow, by our tests."], "structure": {"cell": {"a": 10.149, "b": 5.796, "c": 10.214, "beta": 107.19}, "sites": [["Tl", "4e", 0, 0.2535, 0.25], ["Pb", "8f", 0.1304, 0.228, 0.6232], ["Sb", "4c", 0.25, 0.25, 0], ["O", "8f", 0.0945, 0.192, 0.0801], ["O", "8f", 0.154, 0.0468, 0.8453], ["O", "8f", 0.1649, 0.4653, 0.3956]], "relaxed_in": "r²SCAN", "before_relaxation": {"source": "a calculated one from the Open Quantum Materials Database", "space_group": "C2/c", "cell": {"a": 10.166, "b": 5.794, "c": 10.213, "beta": 107.52}, "sites": [["Tl", "4e", 0, 0.2486, 0.25], ["Pb", "8f", 0.131, 0.2395, 0.6227], ["Sb", "4c", 0.25, 0.25, 0], ["O", "8f", 0.0916, 0.1941, 0.076], ["O", "8f", 0.1577, 0.044, 0.8424], ["O", "8f", 0.1652, 0.4642, 0.3941]]}}, "values": {"formation_energy_eV_per_atom": -1.241, "energy_above_hull_meV_per_atom": 58, "cohesive_energy_eV_per_atom": 3.97, "band_gap_eV": 1.4, "gap_is_direct": false, "least_direct_gap_eV": 1.87, "density_g_per_cm3": 9.68, "volume_Å3_per_atom": 14.35, "magnetic_order": "none", "formation_energy_with_spin_orbit_eV_per_atom": -1.163, "band_gap_with_spin_orbit_eV": 1.38, "least_direct_gap_with_spin_orbit_eV": 1.86, "dimensions_of_bonding": 3, "is_polar": false, "nearest_neighbours_Å": {"Sb–O": 1.98, "Tl–O": 2.24, "Pb–O": 2.42}, "neighbours": {"Tl": "6 O (2 at 2.24, 2 at 2.25 and 2 at 2.35 Å) [TlO₆ octahedron, angles 80 to 114°]", "Pb": "6 O at 2.42 to 2.81 Å [2 more O at 3.18 to 3.23 Å]", "Sb": "6 O (2 at 1.98 and 4 at 2.01 Å) [SbO₆ octahedron, angles 85 to 95°]", "O1": "1 Sb at 2.01 Å, 1 Tl at 2.24 Å and 2 Pb at 2.48 and 2.60 Å", "O2": "1 Sb at 1.98 Å, 1 Tl at 2.35 Å and 2 Pb at 2.45 and 2.81 Å", "O3": "1 Sb at 2.01 Å, 1 Tl at 2.25 Å and 2 Pb at 2.42 and 2.81 Å"}, "shortest_distances_of_other_pairs_Å": {"Pb–Sb": 3.41, "Tl–Pb": 3.5, "Pb–Pb": 3.99}, "lowest_mixture_of_other_formulas": [{"formula": "TlPb4Sb3O13", "space_group": "R3m", "share_of_atoms": 0.7, "formation_energy_eV_per_atom": -1.431, "structure_is_by_analogy": true}, {"formula": "Tl2O3", "space_group": "Ia-3", "share_of_atoms": 0.167, "formation_energy_eV_per_atom": -0.783, "structure_is_from": "the Materials Project"}, {"formula": "PbO", "space_group": "P4/nmm", "share_of_atoms": 0.133, "formation_energy_eV_per_atom": -1.248, "structure_is_from": "the Materials Project"}], "energy_above_that_mixture_meV_per_atom": 58}, "notes_on_the_results": {"notes": ["Through its 6 O, Tl shares edges with 6 Pb, and corners with 6 Sb. Through its 6 O, Pb shares edges with 3 Tl, 2 Pb and 2 Sb, and corners with 2 Pb (Pb–O–Pb 104°) and 2 Sb. Through its 6 O, Sb shares edges with 4 Pb, and corners with 6 Tl and 4 Pb.", "No moments survive from a start with parallel spins.", "The band gap is indirect, from a point near k = (0.01, 0.65, 0.01) to Γ. The least direct gap lies at a point near k = (0.17, 0, 0.17). Here k is in the reciprocal axes of the conventional cell."]}, "run_times": {"relaxation_and_ground_state": ["The learned potential PET-MAD, first guess at the structure, which DFT may not use (20 atoms): 9 s on 4 vCPUs (Intel Xeon).", "r²SCAN single point, 2 runs (20 atoms): 4 s (24 k-points) and 12 s (32 k-points, spin-polarised) on 4 vCPUs (AMD EPYC).", "r²SCAN single point (20 atoms, 147 k-points): 6 s on 16 vCPUs (AMD EPYC).", "r²SCAN relaxation (20 atoms, 32 k-points, 6 steps): 9 s on 16 vCPUs (Intel Xeon).", "r²SCAN single point with band energies, 2 runs (20 atoms, 32 k-points): 4 s (bands at 31 k-points) and 6 s (bands at 78 k-points) on 16 vCPUs (AMD EPYC).", "r²SCAN single point with band energies (20 atoms, 32 k-points, bands at 15 k-points): 7 s on 4 vCPUs (AMD EPYC).", "r²SCAN+SOC single point with band energies (20 atoms, 24 k-points, bands at 13 k-points): 10 s on 16 vCPUs (AMD EPYC).", "Together these used 11 vCPU-minutes."]}}